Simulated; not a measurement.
{"formula": "K3VF6", "space_group": "C2/m", "property": "surface energy and band edges", "of": {"face": "(2 0 -1)", "termination": "half a plane of K, with KF2 at 1.17 Å beneath it as cut"}, "method": {"name": "r²SCAN+U (U = 1 eV on V) on a slab", "program": "dft"}, "notes": ["The cut leaves half of one plane on each side, and a face that ends in a whole plane can have very different values.", "The cut breaks 20.9 K–F (2.53 to 2.76 Å) bonds per nm², for the two new faces together.", "The slab is bare and stoichiometric. A learned potential (PET-OMat) chose its cut and starting positions, from which r²SCAN+U relaxed it, with its middle held.", "The remaining notes are on the crystal's structure and ground state.", "In our tests on five chlorides and bromides, the gap in r²SCAN with a U was up to 1.5 eV too narrow. We have tested no fluoride, whose gap may be several eV too narrow.", "r²SCAN+U can choose the wrong magnetic order, or give one to a crystal that really has none.", "With a U, an order of the d orbitals can distort a crystal far more than it really does."], "caution": "Some of these results are doubtful; see the notes after them.", "values": {"surface_energy_J_per_m2": null, "ionisation_energy_eV": null, "electron_affinity_eV": null}, "structure": {"cell": {"a": 10.429, "b": 6.074, "c": 6.266, "beta": 123.52}, "sites": [["K", "2a", 0, 0, 0], ["K", "4i", 0.241, 0, 0.7279], ["V", "2d", 0, 0.5, 0.5], ["F", "4i", 0.2918, 0, 0.1943], ["F", "8j", 0.0577, 0.2744, 0.347]], "relaxed_in": "r²SCAN+U (U = 1 eV on V)", "starting_structure": "a calculated one from the Materials Cloud three-dimensional crystals database, as copied in the data set Massive Atomic Diversity", "slab": {"atoms": 60, "thickness_A": 14.8, "surface_cell": {"a": 6.29, "b": 10.65, "gamma": 92.3}}}, "ground_state": {"method": "r²SCAN+U", "program": "dft", "energy_above_hull_meV_per_atom": 5, "magnetic_order": "ferromagnetic", "kind_of_order_is_decided_in_this_method": false}, "notes_on_the_results": {"notes": ["More than 3.5 Å below the face, neighbouring atoms move 0.6 Å against each other as the slab relaxes, so it may no longer be a piece of this crystal. So its figures are unreliable, and none is given as a value.", "In the slab, the orbitals that have a U started from the crystal's own filling. The free atoms were slightly shaken. Some or all of the outer V ions ended in another filling than the crystal's. The outer ions' other fillings weren't searched, and one may lie lower.", "The remaining notes are on the crystal's structure and ground state.", "The crystal's relaxation moved far from the starting structure.", "The crystal's relaxation began in space group Fm-3m with 10 atoms in the primitive cell, and didn't keep that symmetry.", "The crystal lies 5 meV per atom above another structure of this formula, one built by analogy in space group P2_1/c.", "The magnetic order is undecided, since the lowest states are too close to rank with confidence."], "on_the_method": {"known_error": "None applies, since it gives no value."}}, "run_times": {"this_property": ["The learned potential PET-OMat, first guess at the structure, which DFT may not use (10 atoms): 14 s on 4 vCPUs (Intel Xeon).", "The learned potential PET-OMat, screening and relaxations of candidate slabs, 3 runs (at most 96 atoms): from 2.2 min (1 face) to 9.0 min (13 faces) on 16 vCPUs (AMD EPYC), summing to 15 min.", "r²SCAN+U relaxation in a fixed cell, 7 runs (spin-polarised): from 41 s (20 atoms, 40 k-points, 6 steps) to 6.3 min (60 atoms, 6 k-points, cell with vacuum, 10 steps) on 16 vCPUs (AMD EPYC), summing to 22 min.", "r²SCAN+U single point, 7 runs (spin-polarised): from 7 s (20 atoms, 40 k-points) to 63 s (60 atoms, 8 k-points, cell with vacuum) on 16 vCPUs (AMD EPYC), summing to 4.0 min.", "r²SCAN+U single point with band energies (60 atoms, 8 k-points, bands at 17 k-points, spin-polarised, cell with vacuum): 2.0 min on 16 vCPUs (AMD EPYC).", "r²SCAN+U single point with band energies (10 atoms, 48 k-points, bands at 1 k-point, spin-polarised): 12 s on 4 vCPUs (AMD EPYC).", "HSE06 single point with band energies (10 atoms, 48 k-points, bands at 3 k-points, spin-polarised): 32 s on 16 vCPUs (AMD EPYC).", "Together these used 12 vCPU-hours.", "These runs were for 3 cuts of its faces together."]}}